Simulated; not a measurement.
{"formula": "GaSnSe3", "space_group": "Cmc2_1", "property": "one free layer's structure and bands, and the energy to peel it off the crystal", "method": {"name": "r²SCAN+rVV10", "program": "dft", "known_error": "In our tests its exfoliation energies lay within the wide scatter of measurements for three crystals and 35% under the one measurement for a fourth, and of gapless layers only graphene has been compared, whose work function it put 0.3 eV too low."}, "notes": ["The layer's values leave out spin–orbit coupling.", "The shortest contact between the crystal's layers is Se–Se.", "The layer was relaxed with about 14 Å of vacuum between its images, keeping its symmetry, and wasn't tested for distortions or unstable vibrations. Its cell is converged to about 0.3% by its stress, with any steps made between relaxations in fixed cells.", "The space group and the ground state are the bulk crystal's, as are the sizes of the errors in the later notes, though their warnings about the method hold for the layer too."], "values": {"exfoliation_energy_meV_per_Å2": 16.2, "exfoliation_energy_meV_per_atom": 42, "layer_band_gap_eV": 0.0, "layer_states_at_fermi_level_per_eV_per_atom": 0.25, "layer_work_function_eV": 5.28, "layer_magnetic_order": "none", "layer_thickness_between_outermost_nuclei_Å": 7.66, "layer_strain_when_freed_percent": {"least": -0.4, "greatest": 0.2}, "layer_spacing_in_the_crystal_Å": 10.29, "shortest_contact_between_layers_Å": 3.81}, "structure": {"free_layer": {"layer_group_in_its_standard_setting": "pm2_1n", "cell": {"a": 3.866, "b": 6.63, "gamma": 90.0}, "columns": ["element", "x", "y", "height_Å"], "atoms": [["Ga", 0.5, 0.5297, -2.675], ["Ga", 0.0, 0.0297, 2.675], ["Sn", 0.0, 0.9701, -1.792], ["Sn", 0.5, 0.4701, 1.792], ["Se", 0.0, 0.6772, -3.829], ["Se", 0.5, 0.1792, -3.196], ["Se", 0.5, 0.7079, -0.542], ["Se", 0.0, 0.2079, 0.542], ["Se", 0.0, 0.6792, 3.196], ["Se", 0.5, 0.1772, 3.829]], "relaxed_in": "r²SCAN+rVV10"}, "bulk_crystal": {"cell": {"a": 3.882, "b": 20.573, "c": 6.619}, "sites": [["Ga", "4a", 0, 0.1198, 0], ["Sn", "4a", 0, 0.3365, 0.0608], ["Se", "4a", 0, 0.0956, 0.352], ["Se", "4a", 0, 0.2239, 0.8227], ["Se", "4a", 0, 0.4362, 0.3524]], "relaxed_in": "r²SCAN+rVV10", "starting_structure": "a calculated one from the Alexandria database"}}, "ground_state": {"method": "r²SCAN+rVV10", "program": "dft", "energy_above_hull_meV_per_atom": 66, "magnetic_order": "none"}, "run_times": {"this_property": ["r²SCAN+rVV10 single point, 23 runs (10 atoms): from 20 s (126 k-points, cell with vacuum) to 91 s (882 k-points) on 16 vCPUs (AMD EPYC), summing to 26 min.", "r²SCAN+rVV10 relaxation in a fixed cell, 4 runs (10 atoms, 126 k-points, cell with vacuum): from 33 s (5 steps) to 38 s (4 steps) on 16 vCPUs (AMD EPYC), summing to 2.4 min.", "r²SCAN+rVV10 single point with band energies (10 atoms, 126 k-points, bands at 102 k-points, cell with vacuum): 39 s on 16 vCPUs (AMD EPYC).", "Together these used 7.8 vCPU-hours."]}}